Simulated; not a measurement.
{"formula": "NaSrCrF6", "space_group": "P2_1/c", "property": "electronic permittivity and Born charges", "method": {"name": "HSE06 perturbation theory, with the ions held, on the structure from r²SCAN+U (U = 1 eV on Cr), in its magnetic order", "program": "dft", "known_error": "In our tests of HSE06 on 15 magnetic insulators, beside four in which it gave no value or didn't finish, the electronic permittivity was typically 6% from the measured one, and no crystal's mean error was much over 10%, except in two compounds of Eu, whose values were 20 and 51% too high."}, "notes": ["The indices and the reflectance, at normal incidence, hold well below the gap and above the vibrations, and the polarisability is by Clausius and Mossotti's relation. A single permittivity is a mean over directions, and the single index and the reflectance follow from the mean electronic permittivity. The principal indices are listed lowest first, and the birefringence is their spread.", "Tensors have x along a and y in the plane of a and b, and a Born tensor is that of the atom at its site's listed position, with a row for each direction of the field. An element's sites are numbered in the structure's order.", "The structure's stability wasn't tested in HSE06.", "The remaining notes are on the crystal's structure and ground state.", "In our tests on five chlorides and bromides, the gap in r²SCAN with a U was up to 1.5 eV too narrow. We have tested no fluoride, whose gap may be several eV too narrow.", "r²SCAN+U can choose the wrong magnetic order, or give one to a crystal that really has none."], "caution": "The crystal's structure or ground state is in some doubt; see the notes after the results.", "values": {"electronic_permittivity": 2.12, "refractive_index": 1.46, "principal_refractive_indices": [1.451, 1.451, 1.469], "birefringence": 0.019, "reflectance_below_the_gap": 0.035, "electronic_polarisability_Å3_per_formula_unit": 8.02, "electronic_permittivity_tensor": [[2.12, 0, 0.03], [0, 2.11, 0], [0.03, 0, 2.14]], "born_charges_e": [{"site": "Na", "mean": 1.09, "tensor": [[1.12, 0, 0.01], [0.05, 1.05, 0.02], [0, 0.02, 1.1]]}, {"site": "Sr", "mean": 2.51, "tensor": [[2.49, 0.03, 0.12], [-0.11, 2.61, 0.01], [0.09, -0.04, 2.44]]}, {"site": "Cr", "mean": 2.97, "tensor": [[2.97, 0.07, 0.07], [0.08, 2.8, 0.01], [0.1, 0.03, 3.14]]}, {"site": "F1", "mean": -1.11, "tensor": [[-1.29, 0.03, 0.44], [0.02, -0.87, 0.19], [0.43, 0.15, -1.18]]}, {"site": "F2", "mean": -1.12, "tensor": [[-1.27, 0.44, -0.48], [0.4, -1.01, 0.31], [-0.47, 0.34, -1.09]]}, {"site": "F3", "mean": -1.11, "tensor": [[-0.77, 0.09, -0.08], [0.09, -1.46, 0.47], [-0.09, 0.53, -1.08]]}, {"site": "F4", "mean": -1.06, "tensor": [[-0.89, -0.11, -0.25], [-0.11, -1.23, -0.4], [-0.26, -0.4, -1.05]]}, {"site": "F5", "mean": -1.09, "tensor": [[-1.25, 0.27, 0.47], [0.23, -0.87, -0.23], [0.48, -0.22, -1.15]]}, {"site": "F6", "mean": -1.09, "tensor": [[-1.1, 0.08, -0.3], [0.06, -1.03, 0.27], [-0.27, 0.25, -1.14]]}]}, "structure": {"cell": {"a": 5.566, "b": 9.248, "c": 9.6, "beta": 93.34}, "sites": [["Na", "4e", 0.2232, 0.0458, 0.3956], ["Sr", "4e", 0.2648, 0.6728, 0.5106], ["Cr", "4e", 0.2679, 0.0801, 0.7353], ["F", "4e", 0.0326, 0.0225, 0.8621], ["F", "4e", 0.0232, 0.1802, 0.6283], ["F", "4e", 0.1832, 0.5879, 0.124], ["F", "4e", 0.3554, 0.2384, 0.8516], ["F", "4e", 0.4976, 0.6297, 0.8939], ["F", "4e", 0.4946, 0.0257, 0.1517]], "relaxed_in": "r²SCAN+U (U = 1 eV on Cr)", "starting_structure": "a measured one from the Crystallography Open Database"}, "ground_state": {"method": "r²SCAN+U", "program": "dft", "energy_above_hull_meV_per_atom": 0, "magnetic_order": "ferromagnetic", "kind_of_order_is_decided_in_this_method": false}, "notes_on_the_results": {"notes": ["The remaining notes are on the crystal's structure and ground state.", "The magnetic order is undecided, since the lowest states are too close to rank with confidence.", "The gap depends on the order: in r²SCAN+U and on the same k-points, another state, with opposed spins and no net moment, has a gap that is 0.08 eV wider."]}, "run_times": {"this_property": ["HSE06 single point (36 atoms, 6 k-points, spin-polarised): 59 s on 16 vCPUs (Intel Xeon).", "HSE06 DFPT permittivity and Born charges with their ground state (36 atoms, 6 k-points, further k-points of its own for the field's response, spin-polarised): 7.4 min on 32 vCPUs (Intel Xeon).", "Together these used 4.2 vCPU-hours."]}}